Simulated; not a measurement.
{"formula": "SnGe3Te4", "space_group": "Pmn2_1", "property": "effective masses", "method": {"name": "r²SCAN+rVV10 without spin–orbit coupling or phonons, as the bare bands' conductivity masses, averaged over each edge's carriers at 300 K", "program": "The DFT code and BoltzTraP2 26.3.1", "known_error": "In our tests against HSE06 with spin–orbit coupling, r²SCAN's mean masses were 8% off for the electrons of 12 semiconductors and 13% off for the holes of nine, which were mostly too light."}, "notes": ["A carrier's mass is the harmonic mean over directions.", "The distance to the next band is the least at one k-point, among the states within 0.1 eV of the edge.", "Spin–orbit coupling on its heavy atoms can change the masses markedly.", "Coordinates of k are in the reciprocal axes of the conventional cell.", "The remaining notes are on the crystal's structure and ground state.", "Without spin–orbit coupling, a narrow gap in r²SCAN+rVV10 of a compound of Sb, Te, Hg or Tl can be too wide as well as too narrow."], "caution": "Some of these results are doubtful; see the notes after them.", "structure": {"cell": {"a": 12.126, "b": 6.128, "c": 6.145}, "sites": [["Sn", "2a", 0, 0.2387, 0], ["Ge", "2a", 0, 0.7777, 0.4872], ["Ge", "4b", 0.2495, 0.2838, 0.4846], ["Te", "2a", 0, 0.2435, 0.5167], ["Te", "2a", 0, 0.7458, 0.033], ["Te", "4b", 0.2435, 0.7411, 0.5326]], "relaxed_in": "r²SCAN+rVV10", "starting_structure": "a calculated one from the Alexandria database"}, "values": {"electron_mass_mₑ": 0.42, "electron_masses_by_direction_mₑ": {"along a": 0.31, "along b": 0.44, "along c": 0.6}, "electron_density_of_states_mass_mₑ": 1.1, "effective_density_of_conduction_states_at_300_K_per_cm3": 2.8e+19, "conduction_bottom_at": "near k = (0, 0.5, 0.45)", "distance_to_the_next_conduction_band_eV": 0.0, "hole_mass_mₑ": 0.23, "hole_masses_by_direction_mₑ": {"along b": 0.18, "along a": 0.21, "along c": 0.35}, "hole_density_of_states_mass_mₑ": 0.55, "effective_density_of_valence_states_at_300_K_per_cm3": 1e+19, "valence_top_at": "near k = (0, 0.5, 0.45)", "distance_to_the_next_valence_band_eV": 0.0}, "ground_state": {"method": "r²SCAN+rVV10", "program": "dft", "energy_above_hull_meV_per_atom": 41, "magnetic_order": "none"}, "notes_on_the_results": {"notes": ["A check of the slopes at some points suggests that the interpolation makes the holes about 10% too light."]}, "run_times": {"this_property": ["r²SCAN+rVV10 single point with band energies, 6 runs (16 atoms, 48 k-points): from 25 s (bands at 36 k-points) to 82 s (bands at 320 k-points) on 16 vCPUs (AMD EPYC), summing to 6.6 min.", "r²SCAN+rVV10 single point with band energies (16 atoms, 48 k-points, bands at 2 k-points): 22 s on 4 vCPUs (AMD EPYC).", "BoltzTraP2, band interpolation and Boltzmann transport (16 atoms, 16 bands, 723 irreducible k-points): 25 s on 4 vCPUs (Intel Xeon).", "Together these used 1.8 vCPU-hours."]}}